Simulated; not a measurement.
{"formula": "Ag2CdSnSe4", "space_group": "I-42m", "property": "dielectric response", "method": {"name": "r²SCAN perturbation theory for the field, and r²SCAN+rVV10 finite displacements for the vibrations, at 0 K", "program": "dft", "known_error": "In our tests against measurements, in r²SCAN, electronic permittivities were typically 5% off (81 crystals)."}, "notes": ["The remaining notes are on the crystal's structure and ground state.", "The ground state's two gaps alone don't show whether spin–orbit coupling has inverted the bands.", "r²SCAN+rVV10 puts Cu's and Ag's filled d levels too high, so such a compound's gap is typically 0.6 to 1.1 eV too narrow, and can close."], "caution": "Some of these results are doubtful; see the notes after them.", "structure": {"cell": {"a": 5.971, "c": 12.358}, "sites": [["Ag", "4d", 0, 0.5, 0.25], ["Cd", "2a", 0, 0, 0], ["Sn", "2b", 0, 0, 0.5], ["Se", "8i", 0.2422, 0.2422, 0.3759]], "relaxed_in": "r²SCAN+rVV10", "starting_structure": "a calculated one from the Open Quantum Materials Database"}, "values": {"static_permittivity": null, "electronic_permittivity": null, "ionic_permittivity": null, "refractive_index": null, "principal_refractive_indices": null, "birefringence": null, "reflectance_below_the_gap": null, "electronic_polarisability_Å3_per_formula_unit": null, "static_permittivity_tensor": null, "electronic_permittivity_tensor": null, "born_charges_e": null, "infrared_active_frequencies_cm-1": null, "permittivity_that_each_adds": null, "other_optical_frequencies_cm-1": null, "highest_polar_longitudinal_frequency_cm-1": null}, "ground_state": {"method": "r²SCAN+rVV10", "program": "dft", "energy_above_hull_meV_per_atom": 14, "magnetic_order": "none"}, "notes_on_the_results": {"notes": ["The numbers that follow are only as calculated, and are too unsure to count as results. In r²SCAN+rVV10 the least direct gap is only 0.14 eV, which is too small for us to rely on the response to a field. The response to a field didn't converge with the k-points. The DFT code puts the error of ε∞ at 8.4.", "Electronic permittivity ε∞, with the ions held: 9.54 in the plane of a and b and 9.62 along c, with a mean of 9.56. Well below the gap and above the vibrations, the mean gives a refractive index of 3.093, and the birefringence is 0.013, with the higher index for a field along c.", "Born charges in e, as means over directions: Ag +1.32, Cd +2.37 (principal values +1.74, +2.68 and +2.68), Sn +2.92, Se −1.98 (principal values −2.89, −1.75 and −1.31).", "Static permittivity, with the ions free and the cell held: 13.0 in the plane of a and b and 11.6 along c, with a mean of 12.5. Of the 2.95 that the ions add to the mean permittivity, 0.87 comes from the vibration at 148 cm⁻¹ (kinetic energy 66% Se and 29% Ag), 0.55 from that at 220 cm⁻¹ (58% Se and 41% Sn) and 0.40 from that at 170 cm⁻¹ (71% Se and 23% Cd). The lowest vibration that adds 0.1 or more is at 52 cm⁻¹ (60% Ag, 21% Se and 15% Sn), and adds 0.13. The polar vibrations' mean frequency, weighted by what each adds and taken over inverse squares, is 133 cm⁻¹. That leaves out those under 52 cm⁻¹, which together add under 0.01.", "Optical vibrations at Γ, without the longitudinal shift, in cm⁻¹: 20* (×2), 28, 52* (×2), 55*, 115*, 117* (×2), 148* (×2), 149, 165, 170* (×2), 180*, 181, 189, 220* (×2), 231*. Those marked * are infrared-active. The lowest optical vibration's kinetic energy is 39% Ag, 28% Se and 26% Cd, and the highest one's 53% Se and 46% Sn. With the field that a long polar wave brings, the highest frequency in any direction is 241 cm⁻¹.", "Spin–orbit coupling may invert the bands, and these values, which leave it out, could then be far off.", "The remaining notes are on the crystal's structure and ground state.", "Learned potentials relaxed some other structures of this formula and put them higher, and DFT didn't calculate them, so one may still be lower."]}, "run_times": {"this_property": ["r²SCAN+rVV10 finite-difference Γ-point phonons with their ground state (8 atoms, 200 k-points): 3.7 min on 16 vCPUs (Intel Xeon).", "r²SCAN DFPT permittivity and Born charges with their ground state (8 atoms, 200 k-points, 640-point k-mesh for the field's response in a reduced basis): 5.5 min on 16 vCPUs (AMD EPYC).", "r²SCAN DFPT permittivity and Born charges with their ground state (8 atoms, 800 k-points, 1,920-point k-mesh for the field's response in a reduced basis): 9.7 min on 32 vCPUs (AMD EPYC).", "Together these used 7.7 vCPU-hours."]}}